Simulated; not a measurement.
{"formula": "Sm2SiO4Te", "space_group": "Pbcm", "property": "electric field gradients and quadrupole couplings", "method": {"name": "r²SCAN", "program": "our DFT code", "known_error": "In our tests on 74 crystals, 83 quadrupole couplings of various elements lay typically 10% from the measured ones, and within 25% four times in five, though small ones can be far off."}, "notes": ["The gradients are for atoms at rest. Vzz is the tensor's principal value of largest size. A coupling is the size of eQVzz/h, for the isotope's tabulated quadrupole moment Q (Stone, IAEA, INDC(NDS)-0833, 2021). A site's number counts its element's sites in the structure's order.", "Spin–orbit coupling is left out, which can move the gradients at and beside Te. In our tests it moved some heavy elements' by next to nothing, and Bi's in Bi₂Se₃ by over half.", "Any hyperfine field from the 4f moments of Sm is left out.", "The remaining notes are on the crystal's structure and ground state.", "Sm is calculated as trivalent, with its 4f electrons held in the core, so their moment and levels are left out. Its PAW file is pslibrary's, regenerated with an added f projector that was set by agreement with VASP.", "Sm's empty 4f level may really lie below the conduction band, and narrow the gap.", "The gap in r²SCAN is usually too narrow, unless a real 4f level lies inside it.", "The ground state's values with spin–orbit coupling are our DFT code's without it, plus the changes that VASP finds in r²SCAN, since our DFT code can't add it with our PAW files that hold 4f electrons in the core."], "caution": "Some of these results are doubtful; see the notes after them.", "structure": {"cell": {"a": 6.239, "b": 7.13, "c": 11.138}, "sites": [["Sm", "4c", 0.1113, 0.25, 0], ["Sm", "4d", 0.388, 0.537, 0.25], ["Si", "4c", 0.6125, 0.25, 0], ["O", "8e", 0.2308, 0.5754, 0.0352], ["O", "8e", 0.4492, 0.2324, 0.6159], ["Te", "4d", 0.0963, 0.9173, 0.25]], "relaxed_in": "r²SCAN", "starting_structure": "a measured one from the Crystallography Open Database"}, "values": {"sites": {"Sm1": {"Vzz_1e21_V_per_m2": null}, "Sm2": {"Vzz_1e21_V_per_m2": null}, "Si": {"Vzz_1e21_V_per_m2": 2.37, "asymmetry": 0.13}, "O1": {"Vzz_1e21_V_per_m2": 4.29, "asymmetry": 0.13, "Vzz_axis": "towards a neighbouring Si", "isotope": "17O", "quadrupole_coupling_size_MHz": 2.65, "highest_NQR_line_MHz": 0.794}, "O2": {"Vzz_1e21_V_per_m2": 4.07, "asymmetry": 0.25, "Vzz_axis": "towards a neighbouring Si", "isotope": "17O", "quadrupole_coupling_size_MHz": 2.52, "highest_NQR_line_MHz": 0.747}, "Te": {"Vzz_1e21_V_per_m2": 6.96, "asymmetry": 0.09}}}, "ground_state": {"method": "r²SCAN", "program": "our DFT code", "energy_above_hull_meV_per_atom": 0, "magnetic_order_without_4f_moments": "none"}, "notes_on_the_results": {"notes": ["In 10²¹ V/m², Vzz comes out as +20.2 (asymmetry 0.52) at Sm1 and +13.6 (asymmetry 0.03) at Sm2. That isn't given as a value, since the 4f electrons are frozen as a round shell, which leaves out their own gradient.", "By Löwdin's projections, O1's p orbital along the axis of Vzz holds 1.63 electrons, and the two across it 1.74 each on average; O2's p orbital along the axis of Vzz holds 1.64 electrons, and the two across it 1.73 each on average. These counts move charge from anions to cations, so they compare only between sites with like neighbours, and to about 0.03 electron. In our tests an imbalance of under 0.2 electron followed the gradient poorly."]}, "run_times": {"this_property": ["Our DFT code, r²SCAN single point with electric field gradients (32 atoms, 72 k-points): 15 s on 16 vCPUs (AMD EPYC).", "Our DFT code, r²SCAN single point (32 atoms, 72 k-points): 21 s on 16 vCPUs (AMD EPYC).", "Together these used 9.6 vCPU-minutes."]}}